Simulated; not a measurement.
{"formula": "HfPtSn", "space_group": "F-43m", "property": "relaxed structure and ground state", "method": {"name": "r²SCAN", "program": "ABINIT 10.8.3", "in_general": "The crystal is relaxed with density functional theory in ABINIT, a plane-wave PAW code, using r²SCAN, a meta-GGA functional, with spin. DFT starts from a learned potential's guess (PET-MAD or PET-OMat) where that lies near the starting structure, and from the starting structure too where the guess goes far. A few collinear magnetic orders are tried wherever a moment survives, and the relaxation keeps the starting symmetry unless such an order lowers it. All this is at 0 K, for perfectly ordered crystals, without zero-point energy, spin–orbit coupling, a Hubbard U or long-range dispersion forces. ABINIT's PAW files are the JTH set, which was made with PBE."}, "values": {"volume_Å3_per_atom": 21.24, "density_g_per_cm3": 12.83, "formation_energy_eV_per_atom": -1.105, "band_gap_eV": 1.04, "least_direct_gap_eV": 2.19, "magnetic_order": "none"}, "structure": {"cell": {"a": 6.341}, "sites": [["Hf", "4a", 0, 0, 0], ["Pt", "4c", 0.25, 0.25, 0.25], ["Sn", "4b", 0.5, 0.5, 0.5]], "relaxed_in": "r²SCAN", "starting_structure": "a calculated one from the Open Quantum Materials Database", "before_relaxation": {"space_group": "F-43m", "cell": {"a": 6.37}, "sites": [["Hf", "4a", 0, 0, 0], ["Pt", "4c", 0.25, 0.25, 0.25], ["Sn", "4b", 0.5, 0.5, 0.5]]}}, "notes_on_the_results": {"notes": ["Relaxed HfPtSn: space group F-43m, 3 atoms in the primitive cell, 21.24 Å³ per atom, 12.83 g/cm³", "Neighbours: Hf has 4 Pt at 2.75 Å and 6 Sn at 3.17 Å. Pt has 4 Hf at 2.75 Å and 4 Sn at 2.75 Å. Sn has 4 Pt at 2.75 Å and 6 Hf at 3.17 Å.", "Formation energy: −1.105 eV per atom, from hcp Hf (space group P6_3/mmc), fcc Pt (space group Fm-3m) and grey Sn (space group Fd-3m).", "Magnetism: no moments survive from a start with parallel spins.", "Band gap (r²SCAN): 1.04 eV, indirect, from Γ to X. The least direct gap is 2.19 eV, at X."]}, "run_times": {"this_calculation": ["The learned potential PET-MAD, first guess at the structure, which DFT may not use (3 atoms): 14 s on 4 vCPUs (AMD EPYC).", "ABINIT, r²SCAN single point, 2 runs (3 atoms): 49 s (7×7×7 k-mesh) and 61 s (4×4×4 k-mesh, spin-polarised, light settings) on 16 vCPUs (AMD EPYC).", "The learned potential PET-OMat, finite-difference Hessian to precondition DFT's relaxation (3 atoms): 10 s on 4 vCPUs (AMD EPYC).", "ABINIT, r²SCAN relaxation (3 atoms, 4×4×4 k-mesh, 2 steps): 56 s on 16 vCPUs (AMD EPYC).", "ABINIT, r²SCAN single point with band energies (3 atoms, 5×5×5 k-mesh, bands at 60 k-points): 66 s on 16 vCPUs (AMD EPYC).", "Together these used 63 vCPU-minutes."]}}